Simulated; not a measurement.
{"formula": "Cr2GaC", "space_group": "P6_3/mmc", "property": "the elastic constants, and the bulk, shear and Young's moduli, in HSE06+D3", "method": {"name": "small strains in HSE06, starting from the crystal as relaxed in HSE06+D3", "program": "dft", "run_in": "HSE06+D3", "in_general": "The crystal is relaxed in HSE06, with D3 dispersion if its ground state is in HSE06+D3 or has layers, chains or molecules, and strained slightly along each independent direction, in its magnetic order. Each cell's atoms are relaxed on a coarse k-mesh, and r²SCAN's change of stress on a fine one corrects for that, except in magnetic, correlated or nearly gapless insulators. The moduli are Hill's means at 0 K. The DFT code relaxes the crystal and each strained cell's atoms, and gives the stresses. Our own scripts combine them and fit the constants.", "caveats": ["Those differ slightly, which adds to the error of any difference between the runs, and can by itself fail a check."]}, "caution": "Some of these results are doubtful; see the notes after them.", "structure": {"cell": {"a": 2.935, "c": 12.536}, "sites": [["Cr", "4f", "1/3", "2/3", 0.5846], ["Ga", "2c", "1/3", "2/3", 0.25], ["C", "2a", 0, 0, 0]], "relaxed_in": "HSE06+D3", "starting_structure": "a calculated one from the Materials Project"}, "values": {"bulk_modulus_in_HSE06+D3_in_GPa": 125, "shear_modulus_in_HSE06+D3_in_GPa": 109, "Young's_modulus_in_HSE06+D3_in_GPa": 252}, "notes_on_the_results": {"notes": ["The DFT code strained the relaxed crystal in HSE06+D3. Its largest moment is 2.17 μB. Its stresses are corrected for a coarse k-mesh by runs of r²SCAN+rVV10. r²SCAN+rVV10 has next to no gap there, so a second coarse mesh checks that correction. HSE06 is poor for d metals. In a magnetic alloy or element, HSE06+D3 has several states of the d orbitals, and one of lower symmetry may lie below this one. In our tests in HSE06 one did in four of eight such metals, by 0.04 to 0.21 eV per atom.", "Elastic constants in GPa (atoms relaxed under strains of about 2%, x along a and y in the plane of a and b): C₁₁ = 281, C₁₂ = 81.8, C₁₃ = 35.9, C₃₃ = 259, C₄₄ = 112.", "A polycrystal, by Hill's mean: bulk modulus 125 GPa, shear modulus 109 GPa, Young's modulus 252 GPa, Poisson's ratio 0.16.", "With 300 k-points on the coarse mesh in place of 162, the bulk and shear moduli are 126 and 110 GPa, and single strains' stiffnesses move by up to 3%.", "Held at HSE06+D3's lattice and not its own, and with its atoms relaxed, r²SCAN+rVV10 gives a bulk modulus of 151 GPa and a shear modulus of 97.6 GPa."], "on_the_method": {"caveats": ["The DFT code strained the relaxed crystal in HSE06+D3. Its largest moment is 2.17 μB. Its stresses are corrected for a coarse k-mesh by runs of r²SCAN+rVV10.", "With 300 k-points on the coarse mesh in place of 162, the bulk and shear moduli are 126 and 110 GPa, and single strains' stiffnesses move by up to 3%.", "r²SCAN+rVV10 has next to no gap there, so a second coarse mesh checks that correction. HSE06 is poor for d metals. In a magnetic alloy or element, HSE06+D3 has several states of the d orbitals, and one of lower symmetry may lie below this one. In our tests in HSE06 one did in four of eight such metals, by 0.04 to 0.21 eV per atom."]}}, "run_times": {"this_calculation": ["r²SCAN+rVV10 relaxation in a fixed cell for the elastic constants, 5 runs (8 atoms, 3,174 k-points, spin-polarised): from 92 s (3 steps) to 14 min (4 steps) on 16 vCPUs, summing to 27 min.", "HSE06+D3 relaxation in a fixed cell for the elastic constants, 5 runs (8 atoms, 162 k-points, spin-polarised): from 5.5 min (5 steps) to 11 min (4 steps) on 16 vCPUs, summing to 40 min.", "r²SCAN+rVV10 single point for the elastic constants, 7 runs (8 atoms, spin-polarised): from 13 s to 28 s (both of those: 162 k-points) on 4 vCPUs (Intel Xeon), summing to 2.3 min.", "r²SCAN+rVV10 single point for the elastic constants, 2 runs (8 atoms, 300 k-points, spin-polarised): 8 to 9 s each on 16 vCPUs (AMD EPYC).", "r²SCAN+rVV10 single point for the elastic constants, 5 runs (8 atoms, 3,174 k-points, spin-polarised): 30 s to 4.8 min each on 16 vCPUs, summing to 8.8 min.", "HSE06+D3 single point for the elastic constants, 4 runs (8 atoms, 300 k-points, spin-polarised): 2.4 to 12 min each on 16 vCPUs, summing to 33 min.", "Together these used 29 vCPU-hours."]}}